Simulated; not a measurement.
{"formula": "CoRu7", "space_group": "P-6m2", "property": "dilute substitutional solute", "of": {"solute": "Hf"}, "method": {"name": "r²SCAN supercell, relaxed in a fixed cell and corrected for its strain", "program": "dft", "known_error": "In pure non-magnetic metals, plain r²SCAN missed 22 measured heats of solution by 0.13 eV on average and up to 0.5, 32 changes of volume by 0.6 Å³ and up to 3.8, with transition metals' the worst, and 18 bindings with a vacancy by 0.07 eV and up to 0.2, and all three heats at saturation were 0.3 to 0.7 eV too high; no compound was checked; no magnet was checked in this functional."}, "notes": ["One atom of Hf took the place of one of Ru or Co in an antiferromagnetic supercell of 64 atoms that repeats every 10.0 Å, and the atoms were relaxed in the fixed cell. Each of six unlike sites was calculated.", "No site between the atoms was calculated. Each relaxation kept its starting symmetry, so a lower form with less would have been missed. Zero-point motion and the entropy of vibrations are left out.", "An element's sites are numbered in the order in which the structure lists them.", "The remaining notes are on the crystal's structure and ground state.", "r²SCAN puts the magnetic metals Cr, Fe and Co too low in energy beside many of their compounds, so one that has been made can seem unstable, most of all where that element is among its competing phases.", "r²SCAN can give a metal moments that are too large, or that the real one lacks, and can choose the wrong order."], "caution": "The crystal's structure or ground state is in some doubt; see the notes after the results.", "values": {"replaces": "Ru", "site": ["Ru", "3j", 0.5001, 0.4999, 0], "heat_of_solution_from_its_element_eV": -0.97, "chemical_potential_of_the_replaced_atom_for_that_heat_from_its_element_eV": 0.0, "heat_of_solution_at_saturation_eV": 0.76, "change_of_volume_Å3_per_solute_atom": 6.4}, "structure": {"cell": {"a": 5.368, "c": 4.224}, "sites": [["Co", "1a", 0, 0, 0], ["Ru", "1d", "1/3", "2/3", 0.5], ["Ru", "3j", 0.5001, 0.4999, 0], ["Ru", "3k", 0.838, 0.162, 0.5]], "relaxed_in": "r²SCAN", "starting_structure": "an ordered model of a disordered alloy, made by putting other elements into a structure from the Materials Project or the Crystallography Open Database and relaxing it with the learned potential PET-OMat"}, "ground_state": {"method": "r²SCAN", "program": "dft", "energy_above_hull_meV_per_atom": 77, "magnetic_order": "antiferromagnetic"}, "notes_on_the_results": {"notes": ["Its heat of solution on Ru2 is −0.97 eV, counted from hcp Hf (space group P6_3/mmc), so dissolving it gives off heat. That is for the growth of the host that favours the solute most, with a chemical potential, counted from the element at 0 K, of 0.00 eV for Ru, in equilibrium with elemental Co. It would be −0.95 eV on Ru2, −0.83 eV on Co, −0.83 eV on Ru3, −0.83 eV on Ru3 and −0.33 eV on Ru1, in the growth that favours each. At saturation the heat on Ru2 is 0.76 eV, with chemical potentials, counted from the elements at 0 K, of −1.73 eV for Hf and 0.00 eV for Ru, in equilibrium with elemental Co and solid HfRu from the Materials Project. The higher that is, the less dissolves. The host lies 77 meV per atom above its competing phases, which set the chemical potentials. Its own atoms' are on average that much higher, and one element's may be several times that, which would shift the heats.", "Relaxing moves the nearest atoms: 10 Ru by 0.06 Å outwards on average; 2 Co by 0.06 Å outwards on average. By the cell's stress and the host's bulk modulus, each atom of Hf would swell the crystal by 6.4 Å³, or 48% of a mean atom's volume. For the fixed cell's strain, 0.03 eV has been taken off its energy there. The Hf has next to no moment.", "The remaining notes are on the crystal's structure and ground state.", "A non-collinear magnetic order, of which none was calculated, is likely to be lower."]}, "run_times": {"this_property": ["Choice of a supercell: 3 s on 16 vCPUs (AMD EPYC).", "r²SCAN single point, 7 runs (spin-polarised): from 58 s (16 atoms, 768 k-points) to 9.8 min (64 atoms, 192 k-points) on 16 vCPUs (AMD EPYC), summing to 39 min.", "r²SCAN single point, 2 runs (64 atoms, 192 k-points, spin-polarised): 5.8 to 6.2 min each on 32 vCPUs (AMD EPYC).", "r²SCAN relaxation in a fixed cell, 12 runs (64 atoms, 3×3×3 k-mesh, spin-polarised): from 2.6 min (4 steps) to 6.4 min (5 steps) on 16 vCPUs (AMD EPYC), summing to 43 min.", "Together these used 28 vCPU-hours.", "Its runs, timed or not, include those on the perfect crystal, but not any shared ones behind its elements' energies and its competing phases."]}}